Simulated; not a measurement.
{"formula": "Sn3GeS4", "space_group": "Pm", "property": "spin–orbit splittings at the band edges", "method": {"name": "r²SCAN with spin–orbit coupling", "program": "dft", "known_error": "In our tests on 11 semiconductors with no atom heavier than tellurium, r²SCAN's split-off energies were typically 5% under the measured ones (in Carrier and Wei, arXiv:cond-mat/0403409), while its gaps are usually too narrow, and its spin splittings have had only one test against measurement (Sakano et al., arXiv:1205.3005)."}, "notes": ["The bands, and so the gap, were made self-consistent with spin–orbit coupling, with no atom moved.", "Coordinates of k are in the reciprocal axes of the conventional cell."], "caution": "The crystal's structure or ground state is in some doubt; see the notes after the results.", "structure": {"cell": {"a": 4.446, "b": 3.87, "c": 11.003, "beta": 90.12}, "sites": [["Sn", "1a", 0, 0, 0], ["Sn", "1a", 0.2444, 0, 0.4868], ["Sn", "1b", 0.4963, 0.5, 0.7304], ["Ge", "1b", 0.7311, 0.5, 0.2333], ["S", "1a", 0.3857, 0, 0.2534], ["S", "1a", 0.8876, 0, 0.7606], ["S", "1b", 0.3904, 0.5, 0.9632], ["S", "1b", 0.8531, 0.5, 0.4478]], "relaxed_in": "r²SCAN+rVV10", "starting_structure": "a calculated one from the Open Quantum Materials Database"}, "values": {"r²SCAN_gap_without_the_coupling_eV": 0.95, "r²SCAN_gap_with_the_coupling_eV": 0.91, "valence_top_at": "near k = (0.46, 0, 0.31)", "conduction_bottom_at": "near k = (0, 0.33, 0)", "valence_spin_splitting_meV": 3, "conduction_spin_splitting_meV": 44}, "measured": ["Measured on Ge0.25Sn0.75S (Pnma): band gap 1.27 eV (nanostructure, diffuse reflectance)."], "ground_state": {"method": "r²SCAN+rVV10", "program": "dft", "energy_above_hull_meV_per_atom": 15, "magnetic_order": "none"}, "notes_on_the_results": {"notes": ["Without the coupling, neither edge is a threefold level that lies clear of the other bands, so no split-off energy is given.", "Spins at the valence edge: the band's two branches lie 3.0 meV apart. The edge lies 0.122 Å⁻¹ from the zone-boundary point k = (0.5, 0, −0.5), where time reversal makes them meet, and 19 meV higher than the band there. That is more than the splitting, so the edge has been moved by something else, and no linear coefficient describes it.", "Spins at the conduction edge: the band's two branches lie 44 meV apart, with their spins roughly along [3 0 −2]. The edge is a valley away from the k-points at which time reversal makes them meet, so it has no linear coefficient. Of such points the band comes nearest to the edge at Γ, 217 meV higher, near which its branches part by 2αk, with α of 0.13 eV Å along [1 0 −1] and next to nothing across it.", "The remaining notes are on the crystal's structure and ground state.", "At its size, the gap in r²SCAN+rVV10 is typically 20 to 40% too narrow, by our tests, and can be under half the real one."]}, "run_times": {"this_property": ["r²SCAN single point, 2 runs (8 atoms): 8 s (50 k-points) and 16 s (196 k-points) on 4 vCPUs (AMD EPYC).", "r²SCAN single point with band energies, 3 runs (8 atoms, 50 k-points): from 12 s (bands at 38 k-points) to 24 s (bands at 112 k-points) on 4 vCPUs (AMD EPYC), summing to 50 s.", "r²SCAN+SOC single point with band energies (8 atoms, 50 k-points, with a search for the band edges over many further k-points): 25 s on 16 vCPUs (AMD EPYC).", "Together these used 12 vCPU-minutes."]}}